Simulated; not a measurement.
{"formula": "ZrAgAu", "space_group": "P-6m2", "property": "electric field gradients and quadrupole couplings", "method": {"name": "r²SCAN", "program": "dft", "known_error": "These runs use's own PAW data, which differ from the ground state's."}, "notes": ["The gradients are for atoms at rest. Vzz is the tensor's principal value of largest size. A coupling is the size of eQVzz/h, for the isotope's tabulated quadrupole moment Q (Stone, IAEA, INDC(NDS)-0833, 2021).", "Spin–orbit coupling is left out, which can move the gradients at and beside Au. In our tests it moved some heavy elements' by next to nothing, and Bi's in Bi₂Se₃ by over half."], "caution": "Some of these results are doubtful; see the notes after them.", "values": {"sites": {"Zr": {"Vzz_1e21_V_per_m2": 4.51, "asymmetry": 0.0, "isotope": "91Zr", "quadrupole_coupling_size_MHz": 19.2, "highest_NQR_line_MHz": 5.76}, "Ag": {"Vzz_1e21_V_per_m2": 11.2, "asymmetry": 0.0}, "Au": {"Vzz_1e21_V_per_m2": 17.2, "asymmetry": 0.0, "Vzz_axis": "along c (towards a neighbouring Au)", "isotope": "197Au", "quadrupole_coupling_size_MHz": 228, "highest_NQR_line_MHz": 114}}}, "structure": {"cell": {"a": 4.724, "c": 2.874}, "sites": [["Zr", "1a", 0, 0, 0], ["Ag", "1d", "1/3", "2/3", 0.5], ["Au", "1f", "2/3", "1/3", 0.5]], "relaxed_in": "r²SCAN", "starting_structure": "a calculated one from the Alexandria database"}, "ground_state": {"method": "r²SCAN", "program": "dft", "energy_above_hull_meV_per_atom": 65, "magnetic_order": "none"}, "notes_on_the_results": {"notes": ["By Löwdin's projections in the DFT code, Au's d orbitals hold 9.62 electrons, and dxy + dx²−y² − (dxz + dyz)/2 − dz² is −0.04, with z along the axis of Vzz. These counts move charge from anions to cations, so they compare only between sites with like neighbours, and to about 0.03 electron. A positive imbalance makes Vzz more positive, but uneven p orbitals, which aren't counted, often outweigh it.", "The gradient at Au is less sure than the known error says. Those of linear gold(I) were 11 to 38% too small, and those of square-planar gold(III) up to 1.9 mm/s off, most of all where the measured one is near zero.", "At Zr and Ag, a coarser mesh of k-points may change the gradient by up to a quarter, or by 0.04 × 10²¹ V/m² where it is small."]}, "run_times": {"this_property": ["r²SCAN single point with electric field gradients (3 atoms, 22,464 k-points): 2.3 min on 4 vCPUs (Intel Xeon).", "r²SCAN single point with electric field gradients on a coarser k-mesh as a check (3 atoms, 8,092 k-points): 22 s on 4 vCPUs (Intel Xeon).", "r²SCAN single point (3 atoms, 4,508 k-points): 28 s on 4 vCPUs (Intel Xeon).", "Together these used 13 vCPU-minutes."]}}